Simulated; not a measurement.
{"material": "amorphous SiO₂/largely crystalline HfO₂ with an oxide layer of 75% La and 25% Ba", "family": "dipole layers between amorphous silica and largely crystalline hafnia", "design": {"dopant": "La", "codopant": "Ba", "share": 25}, "added_cations_1e14_per_cm2": {"Ba": 1.81, "La": 5.44}, "method": "Learned potentials made this structure. NEP89 quenched the two films, and PET-MAD relaxed them, and then, with every mass set to 25 u, melted the middle of the stack at 5000 K, held it at 3200 K for 4.5 ps, cooled it to 1400 K in 9 ps and then to 100 K, and relaxed it. r²SCAN at 500 eV (PAW, Γ point, dipole correction) then relaxed it for up to 12 steps, towards 0.12 eV/Å. Atoms tagged 0 stayed where the potentials put them, and those tagged 2 moved as one body. The undoped stacks' and crystalline oxides' values were calculated beforehand in the DFT code, with the same PAW files. A threshold shift is the vacuum step of a blank, which is the same stack with a layer of HfO₂, less this stack's.", "check_against_measurements": "This method missed its check: for six elements, differences between mean shifts were 0.32 V off, where 0.25 was allowed and predicting no change gives 0.44. That supports a large change's direction, and not its size. The other quantities are unchecked. No measured shift was compared for Ba.", "limits": "There is no silicon channel, gate metal or fixed charge, and the layer was put at the interface by hand. The potentials have no explicit long-range electrostatics. PET-MAD's energies favour large dipoles more than r²SCAN's do, so it probably exaggerates differences between layers. The slab's free faces can set its gap. The melt's height is fixed by an assumed volume for each oxide, which the added thickness mostly repeats.", "note": "This is one small glass. Its step scatters from glass to glass by 0.6 to 1.2 V, depending on the layer, so only the mean of many is a prediction. A state's shares are as the DFT code divides it among the atoms, and another division would give other shares.", "zero_of_the_shifts": "The blank only adds HfO₂ to HfO₂, which should shift nothing, yet its vacuum step lies 0.26 ± 0.05 V from that of the stack with no layer, for an unknown cause. So the zero of these shifts is unsure by about that much, and those from the blank were mostly more negative than the measured ones.", "threshold_shift_of_all_cells_V": {"mean": -0.888, "standard_error": 0.074, "cells": 128, "mean_from_the_stack_with_no_layer": -0.624}, "r2SCAN": {"vacuum_step_hafnia_less_silica_eV": 0.222, "slab_gap_eV": 3.626, "highest_filled_state_shares": {"O": 0.94, "Si": 0.01, "Hf": 0.04, "La": 0.01, "Ba": 0.0}, "lowest_empty_state_shares": {"O": 0.67, "Si": 0.25, "Hf": 0.0, "La": 0.04, "Ba": 0.04}, "threshold_shift_V": -1.747, "largest_force_left_eV_per_angstrom": 0.068, "dopants": {"Ba": {"effective_coordination_number": 5.08, "oxygen_bond_angstrom": 2.665, "share_of_its_oxygens_on_Si": 0.73, "share_of_its_oxygens_on_Hf": 0.27}, "La": {"effective_coordination_number": 5.76, "oxygen_bond_angstrom": 2.456, "share_of_its_oxygens_on_Si": 0.44, "share_of_its_oxygens_on_Hf": 0.68}}, "Si_O_Si_bridges": 41, "oxygens_on_one_Si": 14, "O_O_bonds": 0}, "structure_from_the_learned_potentials": {"cell_angstrom": [10.5, 10.5, 30.0], "elements": "O Si Si O O O Si O O O O Si O Si Si O Si Si O O O Si Si O O O O O O O O O Si O O O Si Si O O O Si O O O O Si O Si O Si O O O O Si O O Si Si O O Si Si O O Si O Si O O O Hf O O Hf O O Hf O O O Hf Hf Hf O O Hf O O Hf O O Hf O O O Hf O O O O O O Hf Hf O O O O O O O O O O O Hf Hf O O O O O O Hf Hf O O Hf O O Hf Hf Hf O O O O Hf O Hf Hf Hf O O O La Ba O O O O La La O La O O Ba La O La", "tags": "1101111001111010111110111011011110010100000000110000011001111100100100001221221122211221221112221111111221112112122212211121221222112222211112211111111111111111111", "positions_angstrom": [[1.082, 2.417, 10.082], [1.634, 7.929, 9.655], [0.545, 3.571, 9.063], [2.192, 5.43, 15.803], [0.047, 4.727, 10.077], [0.994, 1.327, 15.003], [7.441, 5.032, 11.878], [4.433, 6.752, 5.476], [5.133, 9.379, 5.972], [7.293, 10.082, 10.047], [4.836, 5.495, 9.702], [9.913, 6.046, 10.71], [6.47, 7.752, 17.409], [8.955, 9.348, 7.112], [5.185, 1.168, 12.061], [5.259, 4.156, 5.532], [3.903, 8.922, 14.671], [9.236, 9.323, 14.761], [3.82, 10.283, 15.553], [7.097, 4.444, 10.325], [5.026, 2.698, 16.061], [8.358, 6.497, 8.366], [2.779, 9.804, 11.935], [9.292, 2.859, 14.962], [7.287, 4.554, 15.992], [4.256, 7.725, 7.913], [8.731, 6.746, 9.879], [9.142, 5.549, 12.037], [6.817, 6.023, 8.29], [6.573, 0.605, 12.683], [8.682, 8.319, 13.603], [4.549, 2.216, 13.052], [6.279, 0.818, 9.398], [9.848, 2.943, 8.088], [9.446, 10.3, 8.326], [2.79, 8.996, 13.354], [4.066, 5.213, 5.91], [0.518, 1.494, 11.327], [5.896, 3.523, 7.942], [5.955, 1.586, 6.017], [10.474, 4.151, 5.799], [6.244, 3.152, 6.396], [1.408, 8.662, 8.149], [2.59, 8.597, 5.909], [10.284, 9.016, 6.187], [8.441, 7.936, 7.686], [10.169, 1.716, 14.228], [9.7, 0.723, 10.738], [6.064, 0.06, 6.63], [7.864, 3.404, 6.21], [1.165, 8.214, 6.616], [2.559, 4.74, 5.462], [1.379, 4.453, 7.965], [7.649, 1.647, 8.996], [1.7, 0.512, 11.837], [1.242, 4.994, 6.414], [0.971, 6.608, 6.445], [2.48, 6.578, 9.438], [3.396, 6.297, 16.463], [8.655, 0.47, 9.547], [5.399, 1.6, 10.471], [7.245, 3.864, 12.931], [9.262, 3.897, 6.874], [3.867, 6.323, 8.703], [2.448, 8.911, 10.626], [5.434, 0.229, 8.13], [4.122, 8.143, 6.315], [0.476, 7.312, 10.706], [6.134, 4.733, 9.003], [9.126, 5.378, 7.516], [7.634, 10.082, 6.473], [3.843, 5.244, 7.509], [8.937, 4.98, 20.371], [5.519, 7.659, 22.721], [5.518, 10.382, 22.528], [5.897, 3.955, 17.381], [9.019, 7.659, 22.72], [7.271, 5.173, 24.482], [7.316, 9.606, 17.736], [7.707, 6.654, 20.814], [9.021, 10.382, 22.528], [0.268, 2.732, 24.532], [9.019, 3.88, 24.109], [8.786, 8.407, 20.493], [9.196, 4.093, 16.74], [3.768, 5.173, 24.483], [9.017, 2.408, 22.72], [2.148, 5.385, 20.428], [3.768, 7.981, 24.535], [7.268, 2.731, 24.538], [8.378, 2.084, 19.511], [1.17, 1.026, 19.87], [9.086, 8.199, 18.597], [9.02, 9.129, 24.111], [0.27, 7.981, 24.534], [0.27, 10.424, 24.485], [8.236, 9.061, 15.997], [1.518, 2.777, 18.909], [5.339, 4.854, 19.098], [5.352, 2.282, 18.688], [9.147, 5.304, 18.428], [1.496, 9.103, 18.428], [5.243, 10.016, 18.395], [0.268, 5.174, 24.483], [2.02, 3.879, 24.109], [4.633, 0.91, 17.077], [3.672, 6.47, 20.918], [7.316, 3.748, 20.467], [7.269, 10.422, 24.485], [4.127, 1.445, 20.927], [6.98, 9.18, 20.006], [9.021, 5.133, 22.525], [3.074, 3.638, 20.252], [2.02, 10.382, 22.528], [5.52, 5.133, 22.526], [5.52, 2.408, 22.722], [7.018, 1.262, 20.831], [5.52, 3.88, 24.11], [7.268, 6.544, 23.009], [6.546, 0.55, 16.466], [8.771, 0.402, 18.488], [0.218, 6.142, 20.828], [2.02, 2.408, 22.72], [3.312, 7.665, 15.506], [3.769, 2.732, 24.535], [3.769, 1.293, 23.011], [5.219, 3.26, 20.422], [7.27, 7.981, 24.536], [2.018, 5.133, 22.526], [2.019, 9.129, 24.11], [1.347, 4.819, 18.691], [0.179, 8.886, 20.92], [0.268, 6.543, 23.008], [5.52, 9.13, 24.111], [0.268, 1.293, 23.01], [2.019, 7.66, 22.718], [3.769, 10.423, 24.486], [3.808, 9.167, 20.493], [2.689, 1.736, 17.58], [1.826, 9.71, 20.306], [9.968, 3.151, 20.146], [7.268, 1.294, 23.011], [3.768, 6.544, 23.008], [5.347, 10.444, 20.404], [9.704, 5.898, 15.911], [6.681, 6.417, 12.224], [3.126, 6.762, 17.998], [7.07, 6.847, 15.476], [0.696, 6.776, 14.041], [5.39, 8.515, 14.145], [0.046, 2.674, 17.503], [4.868, 5.576, 16.352], [0.202, 8.958, 15.345], [5.136, 7.257, 19.281], [0.58, 0.228, 17.152], [0.034, 2.248, 12.682], [6.755, 8.687, 12.259], [7.752, 3.034, 17.857], [9.159, 0.395, 14.206], [2.825, 3.047, 14.83], [6.887, 2.226, 14.462], [4.316, 10.271, 11.785], [0.384, 6.916, 17.793]]}, "structure_after_r2SCAN": {"cell_angstrom": [10.5, 10.5, 30.0], "elements": "O Si Si O O O Si O O O O Si O Si Si O Si Si O O O Si Si O O O O O O O O O Si O O O Si Si O O O Si O O O O Si O Si O Si O O O O Si O O Si Si O O Si Si O O Si O Si O O O Hf O O Hf O O Hf O O O Hf Hf Hf O O Hf O O Hf O O Hf O O O Hf O O O O O O Hf Hf O O O O O O O O O O O Hf Hf O O O O O O Hf Hf O O Hf O O Hf Hf Hf O O O O Hf O Hf Hf Hf O O O La Ba O O O O La La O La O O Ba La O La", "tags": "1101111001111010111110111011011110010100000000110000011001111100100100001221221122211221221112221111111221112112122212211121221222112222211112211111111111111111111", "positions_angstrom": [[1.137, 2.412, 10.02], [1.623, 7.931, 9.655], [0.545, 3.571, 9.063], [2.015, 5.738, 15.638], [0.05, 4.715, 10.086], [0.898, 1.547, 14.848], [7.403, 5.14, 11.818], [4.433, 6.752, 5.476], [5.133, 9.379, 5.972], [7.267, 10.168, 10.012], [4.83, 5.486, 9.693], [9.911, 6.039, 10.711], [6.324, 7.954, 17.212], [8.955, 9.348, 7.112], [5.059, 1.31, 11.958], [5.259, 4.156, 5.532], [3.8, 9.077, 14.598], [9.116, 9.52, 14.55], [3.741, 10.531, 15.285], [7.133, 4.464, 10.278], [4.881, 2.926, 15.822], [8.358, 6.497, 8.366], [2.704, 9.867, 11.886], [9.173, 3.082, 14.737], [7.123, 4.751, 15.756], [4.256, 7.725, 7.913], [8.771, 6.758, 9.852], [9.106, 5.575, 12.02], [6.817, 6.023, 8.29], [6.441, 0.742, 12.578], [8.661, 8.551, 13.327], [4.378, 2.388, 12.867], [6.26, 0.895, 9.363], [9.848, 2.943, 8.088], [9.446, 10.3, 8.326], [2.698, 9.042, 13.281], [4.066, 5.213, 5.91], [0.482, 1.562, 11.268], [5.896, 3.523, 7.942], [5.955, 1.586, 6.017], [10.474, 4.151, 5.799], [6.244, 3.152, 6.396], [1.408, 8.662, 8.149], [2.59, 8.597, 5.909], [10.284, 9.016, 6.187], [8.441, 7.936, 7.686], [10.078, 1.928, 14.072], [9.65, 0.83, 10.677], [6.064, 0.06, 6.63], [7.864, 3.404, 6.21], [1.165, 8.214, 6.616], [2.559, 4.74, 5.462], [1.379, 4.453, 7.965], [7.629, 1.69, 8.895], [1.569, 0.511, 11.807], [1.242, 4.994, 6.414], [0.971, 6.608, 6.445], [2.485, 6.587, 9.437], [3.22, 6.504, 16.409], [8.629, 0.532, 9.494], [5.344, 1.714, 10.364], [7.083, 4.017, 12.861], [9.262, 3.897, 6.874], [3.867, 6.323, 8.703], [2.424, 8.949, 10.582], [5.434, 0.229, 8.13], [4.122, 8.143, 6.315], [0.493, 7.291, 10.71], [6.134, 4.733, 9.003], [9.126, 5.378, 7.516], [7.634, 10.082, 6.473], [3.843, 5.244, 7.509], [8.795, 5.24, 20.067], [5.331, 7.952, 22.392], [5.33, 10.676, 22.199], [5.742, 4.172, 17.166], [8.83, 7.952, 22.391], [7.082, 5.466, 24.154], [7.138, 9.828, 17.482], [7.507, 6.933, 20.488], [8.833, 10.675, 22.199], [0.08, 3.025, 24.204], [8.83, 4.173, 23.78], [8.627, 8.697, 20.218], [9.048, 4.32, 16.499], [3.579, 5.466, 24.154], [8.828, 2.701, 22.391], [2.012, 5.741, 19.975], [3.58, 8.274, 24.206], [7.08, 3.024, 24.209], [8.211, 2.333, 19.249], [0.984, 1.235, 19.526], [8.916, 8.51, 18.309], [8.832, 9.422, 23.782], [0.081, 8.274, 24.205], [0.081, 10.717, 24.156], [8.021, 9.276, 15.7], [1.35, 3.039, 18.652], [5.208, 5.096, 18.865], [5.21, 2.511, 18.455], [8.885, 5.588, 18.123], [1.359, 9.304, 18.19], [5.064, 10.235, 18.108], [0.079, 5.467, 24.154], [1.831, 4.172, 23.78], [4.455, 1.16, 16.836], [3.526, 6.767, 20.642], [7.173, 4.01, 20.18], [7.08, 10.715, 24.156], [3.916, 1.746, 20.612], [6.816, 9.474, 19.746], [8.832, 5.426, 22.196], [2.881, 3.966, 19.897], [1.831, 10.675, 22.199], [5.331, 5.426, 22.198], [5.331, 2.701, 22.393], [6.821, 1.552, 20.54], [5.331, 4.173, 23.781], [7.08, 6.837, 22.68], [6.396, 0.79, 16.238], [8.581, 0.642, 18.236], [0.041, 6.453, 20.47], [1.831, 2.701, 22.391], [3.22, 7.964, 15.61], [3.58, 3.025, 24.207], [3.58, 1.586, 22.682], [5.071, 3.54, 20.182], [7.081, 8.274, 24.208], [1.83, 5.426, 22.197], [1.831, 9.422, 23.781], [1.039, 5.038, 18.361], [-0.002, 9.188, 20.653], [0.08, 6.836, 22.68], [5.331, 9.423, 23.782], [0.079, 1.586, 22.681], [1.83, 7.953, 22.389], [3.58, 10.716, 24.157], [3.665, 9.456, 20.235], [2.555, 2.018, 17.32], [1.677, 9.954, 20.052], [9.802, 3.403, 19.876], [7.08, 1.587, 22.682], [3.58, 6.837, 22.68], [5.158, 10.762, 20.082], [9.527, 6.113, 15.618], [6.671, 6.558, 12.046], [2.915, 6.804, 17.991], [6.919, 7.01, 15.304], [0.6, 7.013, 13.84], [5.244, 8.592, 14.024], [-0.139, 2.88, 17.252], [4.664, 5.764, 16.202], [0.04, 9.129, 15.209], [5.145, 7.49, 19.209], [0.368, 0.455, 16.991], [-0.006, 2.431, 12.53], [6.647, 8.84, 12.167], [7.599, 3.238, 17.58], [9.073, 0.605, 14.034], [2.688, 3.335, 14.646], [6.781, 2.358, 14.372], [4.205, 10.404, 11.684], [0.161, 7.184, 17.483]]}, "run_times": ["melt and quench of 2 cells with the learned potential PET-MAD, 64 runs (163 atoms): 2,052 to 6,384 s each on 4 vCPUs (AMD EPYC, Intel Xeon).", "r²SCAN relaxation, 128 runs (163 atoms): 150 to 1,364 s each on 16 vCPUs (AMD EPYC, Intel Xeon).", "HSE06 single point, 4 runs (163 atoms): 572 to 714 s each on 16 vCPUs (AMD EPYC)."]}